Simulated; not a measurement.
{"formula": "Mn2WO5", "space_group": "C2/c", "property": "magnetic ordering temperature, exchange couplings and magnons", "method": {"name": "r²SCAN+U (U = 1.7 eV on Mn and 3 eV on W) fit to collinear orders' energies, with a classical Monte Carlo", "program": "The DFT code and UppASD 6.0.2", "known_error": "On oxides and fluorides with a U it was mostly too low, and came within a quarter of the measured ordering temperature for 7 of 9 in our first test but only 1 of 11 in a second, where it gave 0.1 to 2 times the measured one, and it was far too high for a ferromagnetic iodide."}, "notes": ["These values belong to the calculated collinear order, which may well not be the real one, and another order would have others.", "The couplings are from the energies of collinear orders, with the relaxed crystal held. 25 runs were made, in cells of up to 32 atoms. The k-meshes have 30 to 60 points.", "The magnons are from linear spin-wave theory without anisotropy.", "The Curie–Weiss temperature is much rougher than an ordering temperature, and can have the wrong sign where couplings compete.", "A coupling's neighbours are the number of such pairs that an atom of its first site has, on average.", "With the same couplings, quantum spins S would have mean-field and Curie–Weiss temperatures (S + 1)/S times as large as these classical ones.", "With a U the couplings and magnons may still be too strong. Classical spins order too low, which can hide that in the temperature.", "The values leave out spin–orbit coupling.", "The remaining notes are on the crystal's structure and ground state.", "In our tests on oxides of divalent Mn or Ni, the gap in r²SCAN with a U was mostly too narrow, by up to 1.8 eV.", "r²SCAN+U can choose the wrong magnetic order, or give one to a crystal that really has none."], "values": {"neel_temperature_K": 23, "mean_field_temperature_K": 58, "curie_weiss_temperature_K": -89, "model_keeps_the_order": true, "magnon_bandwidth_meV": 7.0, "fastest_magnon_speed_km_per_s": 2.0, "slowest_magnon_speed_km_per_s": 0.33, "mean_spins_with_what_they_induce_μB": {"Mn": 5.0}, "chief_couplings": [{"pair": "Mn–Mn", "distance_Å": 3.08, "neighbours": 1, "spins": "opposed", "J_meV": -3.5}, {"pair": "Mn–Mn", "distance_Å": 3.49, "neighbours": 2, "spins": "opposed", "J_meV": -6.33}, {"pair": "Mn–Mn", "distance_Å": 3.64, "neighbours": 2, "spins": "opposed", "J_meV": -1.04}, {"pair": "Mn–Mn", "distance_Å": 3.86, "neighbours": 1, "spins": "parallel", "J_meV": -1.58}, {"pair": "Mn–Mn", "distance_Å": 4.31, "neighbours": 1, "spins": "parallel", "J_meV": -0.25}, {"pair": "Mn–Mn", "distance_Å": 4.33, "neighbours": 1, "spins": "parallel", "J_meV": -0.12}, {"pair": "Mn–Mn", "distance_Å": 5.52, "neighbours": 1, "spins": "parallel", "J_meV": -0.74}, {"pair": "Mn–Mn", "distance_Å": 5.88, "neighbours": 2, "spins": "opposed", "J_meV": -0.48}, {"pair": "Mn–Mn", "distance_Å": 5.9, "neighbours": 2, "spins": "opposed", "J_meV": -0.16}, {"pair": "Mn–Mn", "distance_Å": 6.0, "neighbours": 2, "spins": "parallel", "J_meV": -0.68}, {"pair": "Mn–Mn", "distance_Å": 6.03, "neighbours": 2, "spins": "opposed", "J_meV": 0.43}, {"pair": "Mn–Mn", "distance_Å": 6.32, "neighbours": 2, "spins": "opposed", "J_meV": -0.22}]}, "structure": {"cell": {"a": 10.829, "b": 5.187, "c": 7.274, "beta": 111.72}, "sites": [["Mn", "8f", 0.1435, 0.4982, 0.2555], ["W", "4a", 0, 0, 0], ["O", "4e", 0, 0.8436, 0.25], ["O", "8f", 0.0801, 0.3092, 0.4614], ["O", "8f", 0.1698, 0.1469, 0.1366]], "relaxed_in": "r²SCAN+U (U = 1.7 eV on Mn and 3 eV on W)", "starting_structure": "a calculated one from the Alexandria database"}, "ground_state": {"method": "r²SCAN+U", "program": "dft", "energy_above_hull_meV_per_atom": 50, "magnetic_order": "antiferromagnetic"}, "notes_on_the_results": {"notes": ["They are fitted to E = −Σ J e·e over pairs of unit vectors, so a positive J favours parallel spins. There are 16 couplings, out to 6.3 Å, which take in those of longer bonds. Of the couplings, 4 are too small to tell from none, and taken as none. The fit misses the energies by 0.06 meV per spin, where those energies span 19 meV per spin.", "All of one atom's couplings add up to: Mn +15.1 meV. In such a sum each counts as positive where it favours this order. In the model, parallel spins lie 19 meV per spin above this order, with the structure held.", "In the model this order is stable against every small turn, so no spiral, canting or other order lies lower."]}, "run_times": {"this_property": ["r²SCAN+U single point, 22 runs (spin-polarised): from 8 s (16 atoms, 60 k-points) to 34 s (32 atoms, 36 k-points) on 16 vCPUs, summing to 6.7 min.", "r²SCAN+U single point, 3 runs (16 atoms, 60 k-points, spin-polarised): 16 to 22 s each on 4 vCPUs (AMD EPYC), summing to 58 s.", "UppASD, classical Heisenberg Monte Carlo temperature scan with the model's ground state and spin waves (4 spins and 38 couplings per cell, supercells of some thousands of spins): 16 s on 16 vCPUs (Intel Xeon).", "Together these used 1.9 vCPU-hours."]}}